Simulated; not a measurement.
{"formula": "BaGd2Sc2O7", "space_group": "P4_2/mnm", "property": "Mössbauer parameters", "of": {"nucleus": "155Gd"}, "method": {"name": "r²SCAN", "program": "dft", "known_error": "In our tests its isomer shifts missed 17 measured ones by 0.02 mm/s on average, of a range of 0.7."}, "notes": ["The parameters are for atoms at rest. Velocities are for the γ ray of 86.5 keV. The coupling is eQVzz, for the ground level's tabulated quadrupole moment Q of +1270 mb (Stone, IAEA, INDC(NDS)-0833, 2021).", "The isomer shift is against a source in SmPd₃, from the density at the nucleus by a straight line that is fitted to the measured shifts of 17 sites. Thirteen of those sites are in closely related silicides, and none is in an oxide. In our tests on three metals, Vzz was 0.4 to 1.6 times the measured one.", "Spin–orbit coupling is left out, which can move the gradients at and beside Gd. In our tests it moved some heavy elements' by next to nothing, and Bi's in Bi₂Se₃ by over half.", "The gradients are those of the magnetic state, whose order, uneven filling of the orbitals or slight distortion can give a site a gradient or an asymmetry that the structure's symmetry forbids.", "The remaining notes are on the crystal's structure and ground state.", "The gap in r²SCAN is typically 20 to 30% too narrow, by our tests.", "r²SCAN can choose the wrong magnetic order, or give one to a crystal that really has none."], "caution": "The crystal's structure or ground state is in some doubt; see the notes after the results.", "structure": {"cell": {"a": 5.78, "c": 19.909}, "sites": [["Ba", "4f", 0.2387, 0.2387, 0], ["Gd", "8j", 0.2195, 0.2195, 0.1854], ["Sc", "8j", 0.2406, 0.2406, 0.3958], ["O", "4e", 0, 0, 0.0951], ["O", "4e", 0, 0, 0.3667], ["O", "4g", 0.2859, 0.7141, 0], ["O", "8h", 0, 0.5, 0.1171], ["O", "8j", 0.3207, 0.3207, 0.2876]], "relaxed_in": "r²SCAN", "starting_structure": "a calculated one from the Materials Project"}, "values": {"sites": {"Gd": {"isomer_shift_mm_per_s": 0.53, "quadrupole_coupling_mm_per_s": 4.45, "Vzz_1e21_V_per_m2": 10.1, "asymmetry": 0.47, "Vzz_axis": "at right angles to c"}}}, "ground_state": {"method": "r²SCAN", "program": "dft", "energy_above_hull_meV_per_atom": 0, "magnetic_order": "antiferromagnetic", "kind_of_order_is_decided_in_this_method": false}, "notes_on_the_results": {"notes": ["No hyperfine field is given, since in our tests at Eu and Gd its contact part was 3 to 8 times the whole measured field.", "The remaining notes are on the crystal's structure and ground state.", "The magnetic order is undecided, since the lowest states are too close to rank with confidence.", "The gap depends on the order: in r²SCAN and on the same k-points, another state, with a net moment of 3.5 μB per formula unit, has a gap that is 0.07 eV narrower."]}, "run_times": {"this_property": ["r²SCAN single point with electric field gradients (48 atoms, 64 k-points, spin-polarised): 2.3 min on 16 vCPUs (AMD EPYC)."]}}